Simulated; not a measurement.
{"formula": "C5H2S4", "space_group": "P2_12_12_1", "property": "orbital make-up of the electronic states", "method": {"name": "r²SCAN+rVV10, with Löwdin's projections of the states", "program": "our DFT code", "known_error": "In our tests on 61 crystals, our DFT code and VASP agreed within 0.05 eV on a centre and 1 point on a share nine times in ten, but another choice of orbitals often changes a share by 10 to 60% of itself, and typically moves a centre by 0.1 eV, or by 0.3 for an early metal's d and 0.7 for a metal's p."}, "notes": ["Our DFT code projects the states on free atoms' orbitals, made orthogonal by Löwdin's method, and our own script averages over energy, so counts and shares are approximate.", "A shell's centre is the mean energy of the middle 80% of its filled states, over all its element's atoms, and its marks are the means around their 10% and 90% points. Its count includes its share of the bonds, so a formally empty shell has one too.", "Energies are from the valence-band top, and states are counted down to −12 eV, or −17 for C 2p and S 3p. A shell may have gaps between its marks, so its centre is a mean and needn't be a level. Weight in a distant band can pull a mark far out, and the centre too.", "The shares of the highest filled and the lowest empty state are means over any states that are degenerate with them. Those within 0.3 eV can differ, since a flatter band nearby can outweigh that state.", "The rest of the states lies in shells that aren't named, such as most elements' outer s, or in no orbital, as between the atoms."], "caution": "The crystal's structure or ground state is in some doubt; see the notes after the results.", "structure": {"cell": {"a": 3.861, "b": 9.185, "c": 18.895}, "sites": [["C", "4a", -0.0013, 0.0816, 0.0813], ["C", "4a", 0.0938, 0.4688, 0.4622], ["C", "4a", 0.1416, 0.0336, 0.147], ["C", "4a", 0.1511, 0.8852, 0.153], ["C", "4a", 0.1699, 0.3164, 0.1501], ["H", "4a", 0.2016, 0.4718, 0.5149], ["H", "4a", 0.2446, 0.8202, 0.1965], ["S", "4a", -0.0114, 0.8057, 0.0782], ["S", "4a", 0.0289, 0.7693, 0.4293], ["S", "4a", 0.223, 0.8296, 0.7042], ["S", "4a", 0.2473, 0.5141, 0.6721]], "relaxed_in": "r²SCAN+rVV10", "starting_structure": "a measured one from the Crystallography Open Database"}, "values": {"filled_shells": {"C 2p": {"electrons_per_atom": 3.1, "centre_eV": null, "lower_mark_eV": null, "upper_mark_eV": -1.4}, "H 1s": {"electrons_per_atom": 0.6, "centre_eV": -7.18, "lower_mark_eV": -10.0, "upper_mark_eV": -4.9}, "S 3p": {"electrons_per_atom": 3.9, "centre_eV": -3.65, "lower_mark_eV": -8.4, "upper_mark_eV": -0.6}}, "shares_within_0.3_eV_of_the_valence_band_top_percent": {"S 3p": 83, "C 2p": 16, "the rest": 1}, "shares_within_0.3_eV_of_the_conduction_band_bottom_percent": {"S 3p": 46, "C 2p": 45, "the rest": 10}, "shares_of_the_highest_filled_state_percent": {"S 3p": 86, "C 2p": 13, "the rest": 1}, "shares_of_the_lowest_empty_state_percent": {"C 2p": 46, "S 3p": 44, "the rest": 10}}, "ground_state": {"method": "r²SCAN+rVV10", "program": "our DFT code", "energy_above_hull_meV_per_atom": 247, "magnetic_order": "none"}, "notes_on_the_results": {"notes": ["Part of C 2p lies far down, among the s bands, which pull its lower mark down to −12.8 eV, and can pull its centre too, which comes out at −6.17 eV, so neither is given as a value.", "The remaining notes are on the crystal's structure and ground state.", "In our tests on crystals of molecules, so narrow a gap in r²SCAN+rVV10 was typically 25 to 40% narrower than HSE06's, which may itself be too narrow."]}, "run_times": {"this_property": ["Our DFT code, r²SCAN+rVV10 single point with density of states (44 atoms, 63 k-points, 252-point k-mesh for the density of states): 3.7 min on 16 vCPUs (Intel Xeon)."]}}